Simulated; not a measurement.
{"formula": "AgBr", "space_group": "Fm-3m", "property": "sound speeds, the Debye temperature, and rough estimates of the thermal conductivity", "method": {"name": "Christoffel's equation for sound, starting from the crystal as relaxed in revPBE", "program": "dft", "run_in": "revPBE", "by_quantity": ["Debye temperature, longitudinal speed of sound, transverse speed of sound: revPBE, from the elastic constants"], "in_general": "The elastic constants, from strained cells in the ground state's own method, give the speeds and the Debye temperature. Cahill's model gives the conductivity of a glass, and Slack's formula a rough one for the crystal, with no scattering calculated and the anharmonicity guessed from Poisson's ratio. In our test on 51 measured crystals, with r²SCAN's elastic constants, Slack's was typically off by a factor of 2.6, either way. The ground state's own program gives the stresses. Our own scripts fit the elastic constants to them, and apply the published formulas."}, "structure": {"cell": {"a": 5.948}, "sites": [["Ag", "4a", 0, 0, 0], ["Br", "4b", 0.5, 0.5, 0.5]], "relaxed_in": "revPBE", "starting_structure": "a measured one from the Crystallography Open Database"}, "values": {"longitudinal_sound_speed_of_a_polycrystal_in_km/s": 2.58, "shear_sound_speed_of_a_polycrystal_in_km/s": 1.06, "Debye_mean_of_the_sound_speeds_in_km/s": 1.2, "highest_sound_speed_in_any_direction_in_km/s": 2.62, "lowest_sound_speed_in_any_direction_in_km/s": 0.97, "acoustic_impedance_of_a_polycrystal_in_MRayl": 15.3, "Debye_temperature_from_the_elastic_constants_in_K": 120, "least_lattice_thermal_conductivity_at_300_K_by_Cahill's_model_in_W/(m_K)": 0.29, "lattice_thermal_conductivity_at_300_K_by_Slack's_formula_in_W/(m_K)": 0.4}, "notes_on_the_results": {"notes": ["Sound, from the elastic constants by the DFT code's revPBE: in a polycrystal 2.58 km/s lengthwise and 1.06 in shear, from a bulk modulus of 30.4 GPa, a shear modulus of 6.7 GPa and a density of 5.93 g/cm³. Its acoustic impedance is 15.3 MRayl.", "The three waves' speeds in km/s are 2.53, 1.13 and 1.13 along a. Over all directions they range from 0.97 to 2.62.", "Debye temperature: 120 K, from a mean speed of 1.20 km/s, which is over the single crystal's directions and weights the slowest waves most.", "Cahill's model gives 0.29 W/(m K) at 300 K for the conductivity that its lattice would have as a glass, which is roughly the least that it could have.", "Slack's formula gives 0.44 W/(m K) at 300 K, for 2 atoms in the primitive cell and a Grüneisen parameter of 2.60, which is only guessed from Poisson's ratio, 0.40. No scattering of phonons was calculated."]}, "run_times": {"this_calculation": ["revPBE relaxation in a fixed cell for the elastic constants, 2 runs (2 atoms, 1,024 k-points, 1 step): 3 s each on 4 vCPUs (Intel Xeon)."]}}